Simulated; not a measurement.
{"formula": "La2As4O9", "space_group": "P-1", "property": "large polarons", "method": {"name": "r²SCAN, by Fröhlich's model and Feynman's solution of it, from the band masses, the Born charges and the vibrations at Γ", "program": "dft", "known_error": "In our tests on six simple semiconductors and halides, the electrons' coupling lay within 20% of the value that follows from measurements in five (listed by Devreese, arXiv:cond-mat/0004497) and was half of it in CuCl (whose measured phonon we took from memory), and holes, edges of d or f bands and compounds of Pb, Bi or Po weren't tested."}, "notes": ["Spin–orbit coupling is left out. Where an edge is made of the levels of As, other than s levels, it can change that carrier's mass severalfold, and the other values change with the mass.", "Masses are in electron masses, at the polar phonons' energy from each band edge, and α is the Fröhlich coupling. The model leaves out short-range forces, which can trap a carrier whatever its α.", "Here k is in the reciprocal vectors of the cell that is given.", "The remaining notes are on the crystal's structure and ground state.", "The gap in r²SCAN is typically 20 to 30% too narrow, by our tests."], "caution": "Some of these results are doubtful; see the notes after them.", "structure": {"cell": {"a": 7.022, "b": 7.819, "c": 9.796, "alpha": 96.16, "beta": 104.29, "gamma": 104.54}, "sites": [["La", "2i", 0.2165, 0.0326, 0.4014], ["La", "2i", 0.2465, 0.557, 0.3801], ["As", "2i", 0.1723, 0.2794, 0.0606], ["As", "2i", 0.2548, 0.4228, 0.7125], ["As", "2i", 0.3083, 0.8464, 0.7041], ["As", "2i", 0.3177, 0.7373, 0.0811], ["O", "2i", 0.0104, 0.279, 0.6725], ["O", "2i", 0.1028, 0.8073, -0.0117], ["O", "2i", 0.1273, 0.9484, 0.6279], ["O", "2i", 0.1456, 0.6038, 0.6434], ["O", "2i", 0.1816, 0.5162, 0.1109], ["O", "2i", 0.2227, 0.253, 0.2385], ["O", "2i", 0.3424, 0.369, 0.5624], ["O", "2i", 0.3569, 0.8329, 0.2565], ["O", "2i", 0.4087, 0.8344, 0.5539]], "relaxed_in": "r²SCAN", "starting_structure": "a guess, made by putting other elements into another crystal's structure, and relaxing or resizing it with learned potentials"}, "values": {"electron_frohlich_coupling": null, "electron_polaron_binding_meV": null, "electron_polaron_mass_m_e": null, "hole_frohlich_coupling": null, "hole_polaron_binding_meV": null, "hole_polaron_mass_m_e": null, "mean_longitudinal_polar_phonon_meV": null}, "ground_state": {"method": "r²SCAN", "program": "dft", "energy_above_hull_meV_per_atom": 4, "magnetic_order": "none"}, "notes_on_the_results": {"notes": ["A polar vibration is so soft that the coupling depends on small errors in the forces. The lowest polar one lies at 19 cm⁻¹, and its kinetic energy is 48% As, 40% O and 12% La. Adding (2.5 meV)² to the square of each vibration's energy changes the coupling by more than our limit of 8%.", "ε∞ is 3.71 and ε₀ is too large to be sure of, and 1/ε∞ − 1/ε₀, as a mean over directions, is 0.190. The longitudinal polar modes that screen most lie between 3 and 101 meV. One mean stands for them only roughly. Of all this, only ε∞ counts as a value.", "Electrons, at Γ: the conductivity mass is 2.6, and α uses ⟨√m⟩² = 3.0. Summed over the polar modes, α is 6.97, and with a mean phonon of 39 meV the length √(ħ/2mω) is 5.8 Å. The polaron is bound by 311 meV, and its mass is 110. With the band's anisotropy, the coupling is taken to add to the polaron's mass as α = 8.37 would in a round band. By direction and band, the masses run from about 1.7 to 6.9 or more, so one mass stands for them only roughly. The polaron's binding and mass are unsure, since so strongly coupled a carrier may well trap itself and hop, which a large polaron's model doesn't describe. Another valley at a point near k = (0.24, 0.04, −0.27), 0.09 eV further from the gap, is left out. None of these numbers for the electrons counts as a value, since they rest on that soft vibration.", "Holes, at a point near k = (0.26, 0.07, 0.14): the conductivity mass is 2.0, and α uses ⟨√m⟩² = 2.6. Summed over the polar modes, α is 6.41, and with a mean phonon of 40 meV the length √(ħ/2mω) is 6.1 Å. The polaron is bound by 287 meV, and its mass is 150. With the band's anisotropy, the coupling is taken to add to the polaron's mass as α = 9.26 would in a round band. By direction and band, the masses run from about 0.88 to 7.5 or more, so one mass stands for them only roughly. The polaron's binding and mass are unsure, since so strongly coupled a carrier may well trap itself and hop, which a large polaron's model doesn't describe. None of these numbers for the holes counts as a value, since they rest on that soft vibration.", "The lowest vibration at Γ, at 19 cm⁻¹, is too near zero to tell whether the crystal would distort.", "The remaining notes are on the crystal's structure and ground state.", "Learned potentials relaxed some other structures of this formula and put them higher, and DFT didn't calculate them, so one may still be lower."]}, "run_times": {"this_property": ["r²SCAN DFPT Γ-point phonons, permittivity and Born charges with their ground state (30 atoms, 24 k-points, further k-points of its own for the field's response): 1.9 min on 16 vCPUs (AMD EPYC).", "r²SCAN single point with band energies, 6 runs (30 atoms, 24 k-points): from 6 s (bands at 1 k-point) to 87 s (bands at 393 k-points) on 16 vCPUs (Intel Xeon), summing to 3.6 min.", "Together these used 88 vCPU-minutes."]}}